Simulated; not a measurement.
{"formula": "ScGa7N8", "space_group": "Cm", "property": "dielectric response", "method": {"name": "r²SCAN perturbation theory, at 0 K", "program": "dft"}, "notes": ["The indices and the reflectance, at normal incidence, hold well below the gap and above the vibrations, and the polarisability is by Clausius and Mossotti's relation. A single permittivity is a mean over directions, and the single index and the reflectance follow from the mean electronic permittivity. The principal indices are listed lowest first, and the birefringence is their spread.", "Tensors have x along a and y in the plane of a and b, and a Born tensor is that of the atom at its site's listed position, with a row for each direction of the field. An element's sites are numbered in the structure's order.", "The listed frequencies are harmonic, at Γ and transverse, with each degenerate set given once. Stability away from Γ wasn't calculated.", "The static permittivity is for a cell that keeps its shape, so it leaves out any part from a piezoelectric strain.", "The remaining notes are on the crystal's structure and ground state.", "The gap in r²SCAN is typically 20 to 30% too narrow, by our tests."], "caution": "Some of these results are doubtful; see the notes after them.", "structure": {"cell": {"a": 10.434, "b": 6.445, "c": 7.64, "beta": 133}, "sites": [["Sc", "2a", 0, 0, 0], ["Ga", "2a", 0.0884, 0, 0.6671], ["Ga", "2a", 0.504, 0, 0.0043], ["Ga", "2a", 0.5812, 0, 0.6645], ["Ga", "4b", 0.2518, 0.2526, 0.5012], ["Ga", "4b", 0.338, 0.248, 0.1709], ["N", "2a", 0.1984, 0, 0.9997], ["N", "2a", 0.2771, 0, 0.6679], ["N", "2a", 0.6937, 0, 0.0023], ["N", "2a", 0.7623, 0, 0.6538], ["N", "4b", 0.027, 0.2599, 0.1763], ["N", "4b", 0.4406, 0.2518, 0.5021]], "relaxed_in": "r²SCAN", "starting_structure": "an ordered model of a disordered alloy, made by putting other elements into a structure from the Materials Project or the Crystallography Open Database and relaxing it with the learned potential PET-OMat"}, "values": {"static_permittivity": 10.5, "electronic_permittivity": 5.61, "ionic_permittivity": 4.85, "refractive_index": 2.37, "principal_refractive_indices": [2.358, 2.361, 2.386], "birefringence": 0.028, "reflectance_below_the_gap": 0.165, "electronic_polarisability_Å3_per_formula_unit": 27.2, "static_permittivity_tensor": [[11.2, 0, 0], [0, 10.1, 0], [0, 0, 10.1]], "electronic_permittivity_tensor": [[5.69, 0, 0], [0, 5.57, 0], [0, 0, 5.56]], "born_charges_e": [{"site": "Sc", "mean": 3.02, "tensor": [[3.14, 0, 0], [0, 2.96, 0], [0, 0, 2.97]]}, {"site": "Ga1", "mean": 2.7, "tensor": [[2.79, 0, 0], [0, 2.64, 0], [0, 0, 2.67]]}, {"site": "Ga2", "mean": 2.74, "tensor": [[2.85, 0, -0.01], [0, 2.73, 0], [0, 0, 2.65]]}, {"site": "Ga3", "mean": 2.71, "tensor": [[2.81, 0, 0], [0, 2.65, 0], [0.01, 0, 2.67]]}, {"site": "Ga4", "mean": 2.69, "tensor": [[2.73, -0.01, 0], [0, 2.66, 0.04], [0, 0.04, 2.69]]}, {"site": "Ga5", "mean": 2.71, "tensor": [[2.8, 0, 0.01], [0.02, 2.67, 0.01], [0, 0.01, 2.66]]}, {"site": "N1", "mean": -2.78, "tensor": [[-3.08, 0, 0], [0, -2.63, 0], [0.03, 0, -2.64]]}, {"site": "N2", "mean": -2.72, "tensor": [[-2.79, 0, -0.03], [0, -2.71, 0], [-0.02, 0, -2.68]]}, {"site": "N3", "mean": -2.75, "tensor": [[-2.9, 0, -0.02], [0, -2.69, 0], [-0.02, 0, -2.65]]}, {"site": "N4", "mean": -2.77, "tensor": [[-2.77, 0, -0.07], [0, -2.62, 0], [-0.03, 0, -2.91]]}, {"site": "N5", "mean": -2.78, "tensor": [[-2.79, 0.04, 0.04], [0.02, -2.84, -0.15], [0.03, -0.15, -2.71]]}, {"site": "N6", "mean": -2.7, "tensor": [[-2.77, -0.01, 0.01], [-0.05, -2.66, -0.03], [-0.01, -0.03, -2.68]]}], "infrared_active_frequencies_cm-1": [135, 141, 143, 159, 167, 167, 169, 169, 171, 177, 180, 186, 198, 238, 300, 315, 325, 329, 342, 352, 359, 509, 528, 529, 542, 549, 558, 559, 563, 564, 576, 581, 586, 592, 592, 598, 606, 625, 658, 663, 666, 675, 681, 682, 711], "permittivity_that_each_adds": [0.0, 0.0, 0.0, 0.0, 0.0, 0.0, 0.0, 0.0, 0.0, 0.0, 0.0, 0.0, 0.0, 0.0, 0.0, 0.0, 0.0, 0.0, 0.0, 0.0, 0.0, 1.67, 1.01, 0.93, 0.28, 0.19, 0.07, 0.04, 0.07, 0.03, 0.01, 0.0, 0.0, 0.08, 0.01, 0.26, 0.18, 0.01, 0.0, 0.0, 0.0, 0.0, 0.0, 0.0, 0.0], "other_optical_frequencies_cm-1": [], "highest_polar_longitudinal_frequency_cm-1": 740}, "ground_state": {"method": "r²SCAN", "program": "dft", "energy_above_hull_meV_per_atom": 71, "magnetic_order": "none"}, "notes_on_the_results": {"notes": ["The k-mesh may be coarse for the vibrations. It wasn't refined further, since a small error in their forces would change the static permittivity by under 4%.", "Of the 4.85 that the ions add to the mean permittivity, 1.67 comes from the vibration at 509 cm⁻¹ (kinetic energy 84% N and 15% Ga), 1.01 from that at 528 cm⁻¹ (85% N and 15% Ga) and 0.93 from that at 529 cm⁻¹ (85% N and 15% Ga). The polar vibrations' mean frequency, weighted by what each adds and taken over inverse squares, is 531 cm⁻¹.", "The lowest optical vibration's kinetic energy is 85% Ga and 12% N, and the highest one's 99% N."], "on_the_method": {"known_error": "In our tests against measurements, in r²SCAN, electronic permittivities over 5, in transition metals' compounds, were typically 16% too high (12 crystals), and static ones under 20 in those compounds were 13% off (10, mostly measured at room temperature)."}}, "run_times": {"this_property": ["r²SCAN DFPT Γ-point phonons, permittivity and Born charges with their ground state (16 atoms, 96 k-points, further k-points of its own for the field's response): 2.6 min on 4 vCPUs (AMD EPYC 9R45)."]}}